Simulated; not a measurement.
{"formula": "CoRh2F11", "space_group": "Iba2", "property": "magnetic ground state among collinear orders", "method": {"name": "r²SCAN+U+rVV10 (U = 2.3 eV on Co)", "program": "dft", "known_error": "On oxides and halides with a U in our tests, it told rightly whether a magnet has a net moment or is an antiferromagnet in 158 of 184, missed measured ordered moments by 0.3 μB on average, and gave an order to 10 of 11 that really have none. Its competing phases and elements may have used any of our builds. Put on one zero, their energies agreed within 0.13 meV per atom in nine of ten, but about one magnetic run in fifty ended in another state."}, "notes": ["The moments are spins alone, and a site's is that within a sphere whose radius is about 0.4 of its atom's shortest bond. That holds only a third to three quarters of a 4d or 5d ion's spin.", "A label such as F1 counts that element's sites, in the structure's order.", "With a U, an order of the d orbitals can distort a crystal far more than it really does."], "caution": "Some of these results are doubtful; see the notes after them.", "structure": {"cell": {"a": 8.362, "b": 8.615, "c": 9.495}, "sites": [["Co", "4a", 0, 0, 0], ["Rh", "8c", 0.1772, 0.3453, 0.2329], ["F", "4b", 0, 0.5, 0.1993], ["F", "8c", 0.0589, 0.2, 0.1168], ["F", "8c", 0.0764, 0.2851, 0.3957], ["F", "8c", 0.1651, 0.0351, 0.8391], ["F", "8c", 0.1779, 0.3073, 0.752], ["F", "8c", 0.2213, 0.0754, 0.5699]], "relaxed_in": "r²SCAN+U+rVV10 (U = 2.3 eV on Co)", "starting_structure": "a calculated one from the Alexandria database"}, "values": {"magnetic_order": "ferromagnetic", "kind_of_order_is_decided_in_this_method": true, "net_moment_μB_per_formula_unit": 6.0, "magnetisation_T": 0.41, "site_moments_μB": {"Co": 2.72, "Rh": 0.73, "F1": 0.08, "F5": 0.13, "F3": 0.16, "F2": 0.06, "F6": 0.11, "F4": 0.05}, "spin_polarisation_at_fermi_level_percent": -100, "whole_band_gap_of_the_insulating_spin_eV": 2.15, "list_of_orders_from_another_structure_or_filling": [{"order": "parallel spins", "energy_meV_per_magnetic_atom": 0}, {"order": "spins opposed in none of the Co–Rh pairs at 3.89 Å, none of the Rh–Rh pairs at 4.01 Å, all of the Co–Rh pairs at 4.21 Å and all of the Rh–Rh pairs at 4.49 Å", "energy_meV_per_magnetic_atom": 8.6}, {"order": "spins opposed in half of the Co–Rh pairs at 3.89 Å, none of the Rh–Rh pairs at 4.01 Å, half of the Co–Rh pairs at 4.21 Å and none of the Rh–Rh pairs at 4.49 Å", "energy_meV_per_magnetic_atom": 9.5}, {"order": "Co opposed to Rh (spins opposed in all of the Co–Rh pairs at 3.89 Å, none of the Rh–Rh pairs at 4.01 Å, all of the Co–Rh pairs at 4.21 Å and none of the Rh–Rh pairs at 4.49 Å)", "energy_meV_per_magnetic_atom": 18.0}, {"order": "spins opposed in all of the Co–Rh pairs at 3.89 Å, all of the Rh–Rh pairs at 4.01 Å, half of the Co–Rh pairs at 4.21 Å and half of the Rh–Rh pairs at 4.49 Å", "energy_meV_per_magnetic_atom": 52}]}, "ground_state": {"method": "r²SCAN+U+rVV10", "program": "dft", "energy_above_hull_meV_per_atom": 114}, "notes_on_the_results": {"notes": ["By their coarse meshes of k-points, the list's energies can be several meV off.", "The runs in the list of orders had another structure, spin state or filling of the orbitals than the ground state, so their energies don't measure the coupling of its spins.", "The polarisation is averaged over about 0.1 eV, and is negative since it favours the minority spin.", "The crystal's relaxation began in space group Ibam with 28 atoms in the primitive cell, and didn't keep that symmetry.", "The pairs that F bridges at over 140° are Co–F–Rh at 3.74 to 3.99 Å (141 to 161°); and Rh–F–Rh at 3.99 Å (162°).", "This is the lowest state found from 20 collinear starts. The list's distances and energies, per Co or Rh atom, are from rougher runs with fewer k-points, on the structure to which parallel spins first relaxed. With the two compared states relaxed and with the full k-points, the best other state (spins opposed in half of the Co–Rh pairs at 3.89 Å, none of Rh–Rh at 4.01 Å, half of Co–Rh at 4.21 Å and none of Rh–Rh at 4.49 Å) lies 13.2 meV per Co or Rh atom higher. The list leaves out further states, from +14.3 up.", "Parallel spins gain 66 meV per Co or Rh atom by a distortion that changes the crystal's symmetry, to which an opposed order led, and the comparison allows for that.", "The electrons with a U may settle in several states, and this is the lowest that a search found in this cell. The orbitals with a U have less symmetry than the starting structure, and the atoms were free to follow.", "It is a half-metal, with its gap in the majority spin.", "The crystal comes out as a metal with its U, which suits insulators: a U favours moments, and an order of charges or orbitals that would open a gap can be missed.", "The ground state leaves out spin–orbit coupling, which is strong on Rh, and can change or remove the moments, and with them the order and any gap."]}}